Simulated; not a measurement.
{"formula": "Li3Sc2AlS6", "space_group": "C2/m", "property": "orbital make-up of the electronic states", "method": {"name": "r²SCAN, with Löwdin's projections of the states", "program": "our DFT code", "known_error": "In our tests on 61 crystals, our DFT code and VASP agreed within 0.05 eV on a centre and 1 point on a share nine times in ten, but another choice of orbitals often changes a share by 10 to 60% of itself, and typically moves a centre by 0.1 eV, or by 0.3 for an early metal's d and 0.7 for a metal's p."}, "notes": ["Our DFT code projects the states on free atoms' orbitals, made orthogonal by Löwdin's method, and our own script averages over energy, so counts and shares are approximate.", "A shell's centre is the mean energy of the middle 80% of its filled states, over all its element's atoms, and its marks are the means around their 10% and 90% points. Its count includes its share of the bonds, so a formally empty shell has one too.", "Energies are from the valence-band top, and states are counted down to −17 eV. A shell may have gaps between its marks, so its centre is a mean and needn't be a level. Weight in a distant band can pull a mark far out, and the centre too.", "The shares of the highest filled and the lowest empty state are means over any states that are degenerate with them. Those within 0.3 eV can differ, since a flatter band nearby can outweigh that state.", "The rest of the states lies in shells that aren't named, such as most elements' outer s, or in no orbital, as between the atoms. Most metals' empty p shells aren't projected on, so their neighbours' counts and shares take in part of that weight.", "The d shell of Sc is wide enough to take in part of the neighbours' states, so its weight in the filled states can be too high.", "The remaining notes are on the crystal's structure and ground state.", "The gap in r²SCAN is typically 20 to 30% too narrow, by our tests."], "values": {"filled_shells": {"Sc 3d": {"electrons_per_atom": 1.6, "centre_eV": null, "lower_mark_eV": null, "upper_mark_eV": -1.1}, "Al 3p": {"electrons_per_atom": 1.7, "centre_eV": null, "lower_mark_eV": null, "upper_mark_eV": -2.1}, "S 3p": {"electrons_per_atom": 5.0, "centre_eV": -2.14, "lower_mark_eV": -4.0, "upper_mark_eV": -0.7}}, "shares_within_0.3_eV_of_the_valence_band_top_percent": {"S 3p": 95, "Sc 3d": 2, "Al 3p": 1, "the rest": 2}, "shares_within_0.3_eV_of_the_conduction_band_bottom_percent": {"Sc 3d": 76, "S 3p": 6, "the rest": 18}, "shares_of_the_highest_filled_state_percent": {"S 3p": 96, "Al 3p": 2, "Sc 3d": 1, "the rest": 1}, "shares_of_the_lowest_empty_state_percent": {"Sc 3d": 75, "S 3p": 3, "the rest": 22}}, "structure": {"cell": {"a": 6.291, "b": 10.898, "c": 6.407, "beta": 109.07}, "sites": [["Li", "2a", 0, 0, 0], ["Li", "4g", 0, 0.3359, 0], ["Sc", "4h", 0, 0.1669, 0.5], ["Al", "2d", 0, 0.5, 0.5], ["S", "4i", 0.2598, 0, 0.7322], ["S", "8j", 0.2372, 0.3409, 0.7349]], "relaxed_in": "r²SCAN", "starting_structure": "a calculated one from the Alexandria database"}, "ground_state": {"method": "r²SCAN", "program": "our DFT code", "energy_above_hull_meV_per_atom": 44, "magnetic_order": "none"}, "notes_on_the_results": {"notes": ["Part of Sc 3d lies far down, among the s bands, which pull its lower mark down to −9.4 eV, and can pull its centre too, which comes out at −2.74 eV, so neither is given as a value.", "Part of Al 3p lies far down, among the s bands, which pull its lower mark down to −12.2 eV, and can pull its centre too, which comes out at −6.97 eV, so neither is given as a value."]}, "run_times": {"this_property": ["Our DFT code, r²SCAN single point with density of states (12 atoms, 100 k-points, 1,089-point k-mesh for the density of states): 30 s on 16 vCPUs (Intel Xeon)."]}}